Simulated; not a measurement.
{"formula": "La3Cu4In7", "space_group": "C2/m", "property": "orbital make-up of the electronic states", "method": {"name": "r²SCAN, with Löwdin's projections of the states", "program": "our DFT code", "known_error": "In our tests on 61 crystals, our DFT code and VASP agreed within 0.05 eV on a centre and 1 point on a share nine times in ten, but another choice of orbitals often changes a share by 10 to 60% of itself, and typically moves a centre by 0.1 eV, or by 0.3 for an early metal's d and 0.7 for a metal's p."}, "notes": ["Our DFT code projects the states on free atoms' orbitals, made orthogonal by Löwdin's method, and our own script averages over energy, so counts and shares are approximate.", "A shell's centre is the mean energy of the middle 80% of its filled states, over all its element's atoms, and its marks are the means around their 10% and 90% points. Its count includes its share of the bonds, so a formally empty shell has one too.", "Energies are from the Fermi level, and states are counted down to −12 eV, or −17 for La 5d, In 5s and In 5p. A shell may have gaps between its marks, so its centre is a mean and needn't be a level. Weight in a distant band can pull a mark far out, and the centre too.", "Densities of states are of both spins, and are converged to about 5%, except beside narrow peaks and in dips. Those at the Fermi level are averaged over about 0.1 eV, so beside a steep edge they take in its tail.", "The rest of the states lies in shells that aren't named, such as most elements' outer s, or in no orbital, as between the atoms. Most metals' empty p shells aren't projected on, so their neighbours' counts and shares take in part of that weight.", "The d shell of La is wide enough to take in part of the neighbours' states, so its weight in the filled states and at the Fermi level can be too high.", "The f shell of La is empty in the free atom, so its count is mixed in from other states, and its weight in the filled states and at the Fermi level depends much on the projection.", "These states are calculated without spin–orbit coupling, which would split In 5p."], "structure": {"cell": {"a": 17.003, "b": 4.524, "c": 10.189, "beta": 125.91}, "sites": [["La", "2a", 0, 0, 0], ["La", "4i", 0.3122, 0, 0.3013], ["Cu", "4i", 0.1304, 0, 0.8527], ["Cu", "4i", 0.3411, 0, 0.7231], ["In", "2c", 0, 0, 0.5], ["In", "4i", 0.1644, 0, 0.4258], ["In", "4i", 0.327, 0, 0.9677], ["In", "4i", 0.4939, 0, 0.7158]], "relaxed_in": "r²SCAN", "starting_structure": "a calculated one from the Alexandria database"}, "values": {"filled_shells": {"La 5d": {"electrons_per_atom": 2.2, "centre_eV": -2.09, "lower_mark_eV": -6.0, "upper_mark_eV": -0.2}, "La 4f": {"electrons_per_atom": 0.1, "centre_eV": -1.5, "lower_mark_eV": -3.9, "upper_mark_eV": -0.2}, "Cu 3d": {"electrons_per_atom": 9.7, "centre_eV": -3.06, "lower_mark_eV": -3.5, "upper_mark_eV": -2.5}, "In 5s": {"electrons_per_atom": 1.1, "centre_eV": -5.59, "lower_mark_eV": -8.1, "upper_mark_eV": -1.8}, "In 5p": {"electrons_per_atom": 2.2, "centre_eV": -2.56, "lower_mark_eV": -6.4, "upper_mark_eV": -0.4}}, "states_at_the_fermi_level_per_eV_per_atom": 0.45, "mean_states_per_eV_per_atom_in_ranges_from_the_fermi_level": {"−1.5 to 0 eV": 0.57, "−0.3 to 0 eV": 0.55, "0 to 0.3 eV": 0.45, "0 to 1.5 eV": 0.41}, "shares_at_the_fermi_level_percent": {"In 5p": 39, "La 5d": 39, "Cu 3d": 7, "In 5s": 5, "La 4f": 4, "the rest": 7}, "states_at_the_fermi_level_per_eV_per_atom_of_its_element": {"La 5d": 0.81, "La 4f": 0.077, "Cu 3d": 0.11, "In 5s": 0.045, "In 5p": 0.35}}, "ground_state": {"method": "r²SCAN", "program": "our DFT code", "energy_above_hull_meV_per_atom": 31, "magnetic_order": "none"}, "notes_on_the_results": {"notes": ["Within 1.5 eV of the Fermi level the density of states, per eV and atom and averaged over about 0.1 eV, is highest (0.65) at −0.30 eV. Within 1.5 eV of the Fermi level it is lowest (0.35) at +0.95 eV."]}, "run_times": {"this_property": ["Our DFT code, r²SCAN single point with density of states (14 atoms, 9×9×9 k-mesh, 16×16×16 k-mesh for the density of states): 2.7 min on 16 vCPUs (AMD EPYC)."]}}